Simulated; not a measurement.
{"material": "A free film of polar orthorhombic (Pca2₁) ZrO2 with (111) faces, 5 layers of cations thick, at +1.5% biaxial strain, with 1 × (OH⁻ added on the polarisation's positive face and H⁺ added on its negative one) in the cell", "series": ["A free film of polar orthorhombic (Pca2₁) ZrO2 with (111) faces, 5 layers of cations thick, with 1 × (OH⁻ added on the polarisation's positive face and H⁺ added on its negative one) in the cell. What changes is the strain.", "A free film of polar orthorhombic (Pca2₁) ZrO2 with (111) faces, 5 layers of cations thick, at +1.5% biaxial strain. What changes is what cancels the polarisation's bound charge.", "A free film of a compound in the phase polar orthorhombic (Pca2₁) with (111) faces, 5 layers of cations thick, at +1.5% biaxial strain, with 1 × (OH⁻ added on the polarisation's positive face and H⁺ added on its negative one) in the cell. What changes is the compound."], "method": "Plane-wave PAW DFT in VASP 6.6.1, with static nuclei and a 600 eV cutoff, on a neutral periodic film of Zr20O41H2 with 14 Å of vacuum and a dipole correction. It was cut from the crystal's r²SCAN+rVV10 structure (indexed on a cell of 5.273, 5.062 and 5.085 Å at 90.0°, 90.0° and 90.0°), with a face of 7.283 × 7.419 Å at 60.8°. Energies are on a 1×2 k-mesh that is shifted off Γ. Levels are on a 2×2 one with Γ, which can miss a band's edge, and so are HSE06's energies, as differences from r²SCAN+rVV10's. One-shot HSE06 is HSE06's energy and levels on r²SCAN+rVV10's orbitals, without self-consistency. There is no vibrational energy, substrate or electrode. The learned potential PET-MAD, with an electrostatic term of ours, relaxed 792 arrangements of a face on 1 cut of the crystal, with the inside held, and then 48 whole films. It also relaxed 1 start made from the forms that like films take at another thickness or strain, in a smaller cell or in a like compound. With steps from PET-MAD, r²SCAN+rVV10 relaxed 4 structures, and this is the lowest that keeps the phase. The others ended +0.02, +0.03 and +0.15 eV from it. No larger cell was searched, and no other phase unless this film or a like one fell into it. Every atom was free, with no symmetry. The other functionals' values are single points on that structure and on its crystal's. By our own marks, a film keeps its phase if at most a twentieth of its middle layers' bonds break, as few are new, and as vectors they lie within 0.35 Å of the crystal's on average. A bond that moves by over 1.2 Å counts as broken.", "known_errors": ["We have no measured energy for this sort of ending.", "The crystals' ionisation energies in HSE06, one-shot or self-consistent, against 9 from photoemission on oxides and GaN: 7% off on average (our mark is 10%), and 3 are too large in size; the changes between them are 71% off (mark 50%), and 24 of 27 go the right way. This missed our marks.", "A search with twice the effort, from another seed, found a lower form, by over 0.02 J/m², in 3 of 34 films with an ending or moved ions that keep their phase. The largest gain was 0.09 J/m², or 8% of their mean surface energy.", "The records give the forms so found, but a film with no such start may have missed as much.", "With hydrogen on the faces, the levels depend on which of several nearly tied arrangements is lowest. In 33 of our first 94 watered films with several forms, those within 0.1 eV of each other differed by over 0.5 eV in the vacuum's step, and by up to 1.9 eV, or 30% of an ionisation energy.", "In PBEsol, Quantum ESPRESSO's energies for each area differ from VASP's by 1.1% on average, in 82 of our bare films.", "On average over the 319 of our bare ZrO2 films that had both, one-shot HSE06 differs from self-consistent HSE06 by 0.2% in the energy for each area, +0.05 eV (+0.6%) in the ionisation energy and +0.12 eV (+2.4%) in the gap."], "thickness_at_the_crystal's_density_nm": 1.46, "r²SCAN+rVV10_phase": "Of the 53 bonds that its middle has as cut, it has broken 0, and it has made 0 new. As vectors they lie 0.04 Å from the crystal's. The coordination there is 6.7. So it keeps its phase.", "energies": {"about": "The film's energy over that of its crystal under the same strain and the gases, for the area of its two faces, so it's their mean. The cell takes up 1 H2O, as free molecules at 0 K.", "surface_energy_J_per_m2": {"r²SCAN+rVV10": 1.244, "r²SCAN": 1.045, "PBEsol": 1.011, "LDA": 1.178, "one-shot HSE06": 1.0, "spread_as_percent_of_the_main_value": 20}, "the_compound's_usual_phase": "monoclinic (P2₁/c)", "the_film's_energy_over_that_phase's_crystal_and_the_gases_meV_per_cation": {"r²SCAN+rVV10": 417.2, "r²SCAN": 368.3, "PBEsol": 370.6, "LDA": 424.0, "one-shot HSE06": 374.2}, "its_own_crystal's_part_of_that_meV_per_cation": {"r²SCAN+rVV10": 51.1, "r²SCAN": 60.7, "PBEsol": 73.2, "LDA": 77.5, "one-shot HSE06": 80.0}, "energy_of_the_change_from_the_bare_film_eV": {"for": "each pair of charges", "r²SCAN+rVV10": -2.154, "r²SCAN": -1.987, "PBEsol": -1.78, "LDA": -2.055, "one-shot HSE06": -1.646, "methods_agree_on_the_sign": "yes"}}, "r²SCAN+rVV10_stress": {"about": "The film's stress beyond its crystal's, as the mean of its two faces. It's positive where a face would shrink, and x is along the cell's first axis.", "surface_stress_N_per_m": {"xx": 5.02, "yy": 2.56, "xy": 0.01}, "the_crystal's_own_GPa": {"xx": 4.81, "yy": 5.09, "xy": 0.48}}, "r²SCAN+rVV10_polarisation": {"the_crystal's_bound_charge_by_formal_charges": "0.82 e on each face of the cell (28 μC/cm²), positive on the bottom", "opposite_charge_of_the_moved_ions_e": 1, "cations'_mean_shift_against_the_anions_along_x_y_and_the_normal_A": {"in_the_crystal": [0.2, -0.105, -0.151], "in_the_film's_middle": [0.204, -0.116, -0.174]}, "about_that_shift": "The film's is the crystal's, plus the mean change in each middle cation's offset from the centre of the 8 anions that are its nearest in the unstrained crystal. ", "that_shift_in_the_middle_along_the_crystal's_as_percent_of_it": 107}, "levels_eV": {"the_top's_vacuum_over_the_bottom's": {"r²SCAN+rVV10": -0.52, "r²SCAN": -0.53, "PBEsol": -0.48, "LDA": -0.48}, "about_the_edges": "Against the vacuum beside each face. The film's own edges are its last filled and first empty levels, wherever in the film they lie. The crystal's edges are those of the bulk, placed by the mean potential at the middle layers' cations, so they leave out surface states and confinement.", "the_film's_own_edges": {"r²SCAN+rVV10": {"top": {"ionisation_energy": 5.97, "electron_affinity": 1.97}, "bottom": {"ionisation_energy": 6.5, "electron_affinity": 2.5}, "gap": 4.0}, "one-shot HSE06": {"top": {"ionisation_energy": 6.74, "electron_affinity": 1.5}, "bottom": {"ionisation_energy": 7.26, "electron_affinity": 2.03}, "gap": 5.23}}, "the_crystal's_edges": {"r²SCAN+rVV10": {"top": {"ionisation_energy": 6.34, "electron_affinity": 2.0}, "bottom": {"ionisation_energy": 6.87, "electron_affinity": 2.52}, "gap": 4.35}, "one-shot HSE06": {"top": {"ionisation_energy": 7.08, "electron_affinity": 1.53}, "bottom": {"ionisation_energy": 7.61, "electron_affinity": 2.05}, "gap": 5.56}}, "change_in_the_crystal's_ionisation_energy_from_the_bare_film_as_the_faces'_mean": {"r²SCAN+rVV10": -0.61, "one-shot HSE06": -0.62, "methods_agree_on_the_sign": "yes"}}, "r²SCAN+rVV10_structure": {"about": "Coordinations are Hoppe's effective ones, with their weighted bond lengths. An anion's charge is Bader's, with its hydrogens'. A face's anions are those down to 1.2 Å under its outer layer of cations.", "space_group_within_0.05_A": "P1", "its_cut_leaves_two_like_faces": false, "the_crystal": {"coordination": 6.7, "bond_A": 2.154, "bader_charge_e": 2.68, "anions": ["4 O on 3 cations at 2.12 Å, -1.33 e", "4 O on 4 cations at 2.21 Å, -1.35 e"]}, "layers_of_cations_from_the_top": {"coordination": [5.7, 6.7, 6.7, 6.6, 5.7], "bond_A": [2.131, 2.155, 2.157, 2.154, 2.148], "bader_charge_e": [2.65, 2.68, 2.69, 2.68, 2.65]}, "spacings_between_them_A": [2.917, 2.932, 2.921, 2.946], "their_changes_from_the_crystal's_percent": [-0.4, 0.1, -0.3, 0.6], "each_face's_anions_and_any_foreign_ones_inside": {"top": ["1 O on 2 cations at 2.02 Å, -1.28 e", "4 O on 3 cations at 2.18 Å, -1.34 e", "2 O on 4 cations at 2.21 Å, -1.34 e", "1 OH on 2 cations at 2.23 Å, -0.72 e"], "bottom": ["2 O on 2 cations at 2.06 Å, -1.30 e", "3 O on 3 cations at 2.19 Å, -1.32 e", "2 O on 4 cations at 2.22 Å, -1.35 e", "1 OH on 2 cations at 2.29 Å, -0.70 e"]}, "cell_A": [[7.283, 0.0, 0.0], [3.625, 6.473, 0.0], [0.0, 0.0, 29.8]], "fractional_positions": {"H": "0.2987 0.3014 0.7645; 0.3856 0.8401 0.2355", "O": "0.2520 0.2538 0.7393; 0.7438 0.9600 0.7254; 0.8000 0.3304 0.7169; 0.3095 0.8600 0.7169; 0.1532 0.6283 0.7030; 0.6742 0.6804 0.6776; 0.1384 0.1882 0.6653; 0.5174 0.2662 0.6648; 0.9397 0.9520 0.6383; 0.4078 0.6405 0.6267; 0.9886 0.5452 0.6232; 0.4812 0.9888 0.6207; 0.8089 0.3346 0.6018; 0.3337 0.3568 0.5790; 0.7992 0.8656 0.5683; 0.1854 0.9472 0.5661; 0.5926 0.6368 0.5390; 0.0587 0.3361 0.5291; 0.6493 0.2280 0.5255; 0.1402 0.6748 0.5223; 0.4660 0.0206 0.5044; 0.9944 0.0402 0.4811; 0.4570 0.5448 0.4696; 0.8348 0.6384 0.4672; 0.2502 0.3185 0.4405; 0.7134 0.0250 0.4317; 0.3147 0.9102 0.4281; 0.8010 0.3587 0.4237; 0.1204 0.7061 0.4101; 0.6553 0.7236 0.3802; 0.1138 0.2299 0.3709; 0.4962 0.3219 0.3678; 0.8975 0.0060 0.3446; 0.3403 0.7349 0.3398; 0.9827 0.5902 0.3281; 0.4510 0.0460 0.3259; 0.7619 0.4108 0.3030; 0.3226 0.3867 0.2782; 0.7739 0.9060 0.2733; 0.0839 0.0583 0.2721; 0.4390 0.7266 0.2564", "Zr": "0.9806 0.0017 0.7019; 0.9909 0.4708 0.6938; 0.4773 0.0130 0.6936; 0.4760 0.5437 0.6916; 0.6695 0.6767 0.6016; 0.6525 0.1677 0.6001; 0.1483 0.2113 0.5953; 0.1339 0.7047 0.5924; 0.3293 0.3557 0.5039; 0.3172 0.8462 0.5002; 0.8053 0.8987 0.4973; 0.7943 0.3870 0.4945; 0.9903 0.0369 0.4058; 0.9746 0.5346 0.4019; 0.4635 0.5811 0.3994; 0.4537 0.0722 0.3968; 0.6473 0.7320 0.3068; 0.1265 0.2747 0.3036; 0.6308 0.2094 0.3031; 0.1191 0.7862 0.2949"}}, "run_times": ["a crystal's r²SCAN+rVV10 relaxation in VASP, with steps from PET-MAD, 2 runs (12 atoms): 274 to 1,361 s each on 16 vCPUs (AMD EPYC).", "a crystal's r²SCAN+rVV10 relaxation in VASP, with steps from PET-MAD (12 atoms): 548 s on 8 vCPUs (AMD EPYC).", "a search of the faces with the learned potential PET-MAD, 5 runs (60 to 63 atoms): 251 to 584 s each on 16 vCPUs (AMD EPYC, Intel Xeon).", "a film's r²SCAN+rVV10 relaxation in VASP, with steps from PET-MAD, 7 runs (60 to 63 atoms): 584 to 2,252 s each on 16 vCPUs (AMD EPYC, Intel Xeon).", "relaxations with the learned potential PET-MAD, 3 runs (60 to 63 atoms): 75 to 85 s each on 8 vCPUs (AMD EPYC).", "a film's single points in VASP, in r²SCAN+rVV10, r²SCAN, PBEsol and the LDA, with Bader's charges by critic2, 2 runs (60 to 63 atoms): 1,381 to 1,462 s each on 16 vCPUs (AMD EPYC).", "a film's one-shot HSE06 single point in VASP, after one in r²SCAN+rVV10, 2 runs (60 to 63 atoms): 1,536 to 1,601 s each on 16 vCPUs (AMD EPYC).", "a crystal's single points in VASP, in r²SCAN+rVV10, r²SCAN, PBEsol and the LDA, with Bader's charges by critic2, 2 runs (12 atoms): 171 to 209 s each on 8 vCPUs (AMD EPYC, Intel Xeon).", "a crystal's one-shot HSE06 single point in VASP, after one in r²SCAN+rVV10, 4 runs (12 atoms): 171 to 297 s each on 8 vCPUs (AMD EPYC).", "a crystal's single points in VASP, in r²SCAN+rVV10, r²SCAN, PBEsol and the LDA, with Bader's charges by critic2, 2 runs (12 atoms): 179 to 240 s each on 16 vCPUs (AMD EPYC).", "a molecule's r²SCAN+rVV10 relaxation in VASP, and its single points in the other functionals (3 atoms): 457 s on 16 vCPUs (AMD EPYC)."]}